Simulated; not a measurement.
{"formula": "Nd3Ga3Ge2O10S3", "space_group": "P-62c", "property": "the gap in a hybrid made for molecules, with unscreened exchange at long range", "method": {"name": "a long-range corrected hybrid, starting from the crystal as relaxed in r²SCAN", "program": "dft", "settings": {"hybrid": "LC-wPBE"}, "run_in": "LC-ωPBE", "as_run": ["The DFT code calculated the crystal as relaxed in r²SCAN, with no atom moved, in LC-ωPBE, which has no exact exchange at short range and 100% at long range, on PBE."], "in_general": "CAM-B3LYP (Yanai et al., 2004) and LC-ωPBE (Vydrov and Scuseria, 2006) lack a crystal's screening. Spin–orbit coupling and zero-point motion are left out. Allowing for those, in our tests CAM-B3LYP's gaps were 1 to 3 eV too wide in semiconductors and main-group oxides, and LC-ωPBE's 4 to 5, reaching 5 and 7 with partly filled d shells. CAM-B3LYP was within about 1 eV in alkali halides and alkaline-earth fluorides. The DFT code gives the levels and the moments. Our own scripts find the band edges, taking levels between the k-mesh's points from a like hybrid of shorter range.", "caveats": ["The 4f electrons of Nd are held in the core, so these bands lack their levels, some of which may really lie inside a gap.", "The starting structure is from Yan et al., Dalton Transactions, 2025, doi:10.1039/d5dt01100k, with one misprinted coordinate corrected.", "Our PAW files hold the 4f electrons of Nd in the core, as those of a trivalent ion, so its 4f moments and levels are left out unless a method treats that shell by name."]}, "notes": ["The DFT code calculated the crystal as relaxed in r²SCAN, with no atom moved, in LC-ωPBE, which has no exact exchange at short range and 100% at long range, on PBE.", "The 4f electrons of Nd are held in the core, so these bands lack their levels, some of which may really lie inside a gap."], "structure": {"cell": {"a": 10.06, "c": 7.357}, "sites": [["Nd", "6h", 0.0305, 0.3857, 0.25], ["Ga", "6g", 0.8096, 0, 0], ["Ge", "4f", "1/3", "2/3", 0.0065], ["O", "2c", "1/3", "2/3", 0.25], ["O", "6g", 0.1778, 0, 0], ["O", "12i", 0.159, 0.5034, 0.5371], ["S", "6h", 0.0203, 0.6917, 0.25]], "relaxed_in": "r²SCAN", "starting_structure": "a measured one, from a paper's table"}, "values": {"band_gap_by_LC-ωPBE_in_eV": 9.93}, "notes_on_the_results": {"notes": ["Band gap (LC-ωPBE): 9.93 eV. Whether it is direct is left open, since the calculated cell is nearly 2 copies of a smaller one, whose bands it folds together. r²SCAN's own gap is 3.77 eV."]}, "run_times": {"this_calculation": ["LC-ωPBE single point (42 atoms, 12 k-points): 2.8 min on 16 vCPUs (AMD EPYC).", "The DFT code, double-range-separated hybrid single point with band energies (42 atoms, 12 k-points, bands at 4 k-points): 4.8 min on 16 vCPUs (AMD EPYC).", "Together these used 2.0 vCPU-hours."]}}